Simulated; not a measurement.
{"material": "amorphous Sc₀.₆Zr₀.₄O₁.₇ on GaN", "family": "amorphous insulators on GaN and silicon carbide", "design": {"channel": "GaN", "host": "Sc", "guest": "Zr", "share": 0.4, "nitrogen": 0}, "what": "one cell of amorphous Sc₀.₆Zr₀.₄O₁.₇", "formula": "Sc24Zr16O68", "method": "Quenched from the melt with the learned potential PET-MAD, which also gave the vibrations, and relaxed with its cell in r²SCAN (our DFT code). The gap with vibrations is from one snapshot, so its difference from the gap at rest is noisy. A gap is at Γ. It passes over one filled level for every 20 anions, and up to as many empty ones that are spread over fewer than ten atoms. The optical permittivity is from r²SCAN in VASP.", "check_against_measurements": {"summary": "Barriers for holes were compared with 18 photoemission values from three groups, mostly of simple oxides on GaN. A change of insulator within one group's values was 0.63 eV off, against 1.03 eV for predicting no change, but among the metal oxides alone it was hardly better than predicting no change. Barriers for electrons failed the same check (1.6 eV off, no better than no change), and oxynitrides, the interface's own dipole and the other properties are unchecked.", "properties": {"barrier for holes": {"bar": "missed, with an error in a change of 0.63 eV, where 0.5 was allowed and predicting no change gives 1.03", "least_change_taken_as_resolved": "0.65 eV"}}, "failed": {"barrier for electrons": "an error in a change of 1.63 eV, against a bar of 0.50 and 1.60 for predicting no change"}}, "known_limit": "Against 12 measured cases on GaN and SiC, ten of this method's conduction edges were within about 0.8 eV, as often high as low. MgO's was about 3 eV too low, and that of an oxide of Al and Ti 1.5 eV too high. So a change in the barrier for electrons between insulators was no better than predicting none.", "caveats": ["By our own rule, a cell is partly crystallised if its cations' strongest Bragg peak is over half a perfect crystal's. Glassy ones have 0.15 to 0.4 of it, and some lie between.", "The hybrid's gaps of these glasses can miss those of real films by about 2 eV either way. Silica's is 9.9 eV against a measured 8.9 (Afanas'ev and Stesmans, 2000), and MgO's barriers on GaN are 2.3 eV for holes and 0.1 for electrons, against a measured 1.2 and 2.8 (Supardan and colleagues, 2019)."], "quench_ps": 13.8, "partly_crystallised": false, "density_g_cm3": 4.552, "optical_permittivity_zz": 4.492, "gap_ev": {"r2scan": 4.179, "hse06": 5.314, "dielectric_dependent_pbe0": 5.815, "dielectric_dependent_pbe0_with_vibrations": 5.659}, "cations": {"Sc": {"anions_around": 6.292, "median_bond_angstrom": 2.126}, "Zr": {"anions_around": 6.562, "median_bond_angstrom": 2.146}}, "largest_force_left_ev_angstrom": 0.041, "structure_from_learned_potential": {"lattice_angstrom": [[10.968, 0.0, 0.0], [0.0, 10.968, 0.0], [0.0, 0.0, 10.968]], "sites_fractional": [["Zr", 0.8772, 0.3584, 0.4153], ["O", 0.4311, 0.3881, 0.0223], ["O", 0.1271, 0.9668, 0.6408], ["Zr", 0.8828, 0.5633, 0.6818], ["Sc", 0.759, 0.5574, 0.9446], ["Zr", 0.0559, 0.8362, 0.2196], ["O", 0.6237, 0.1197, 0.2579], ["Sc", 0.0276, 0.6789, 0.9716], ["Sc", 0.7508, 0.8128, 0.771], ["O", 0.1789, 0.0461, 0.4198], ["Sc", 0.0154, 0.1077, 0.3558], ["O", 0.7043, 0.5392, 0.6048], ["O", 0.662, 0.984, 0.7057], ["Sc", 0.8524, 0.5709, 0.2214], ["Sc", 0.3198, 0.9478, 0.3304], ["Sc", 0.2857, 0.818, 0.94], ["Zr", 0.2035, 0.6177, 0.7141], ["O", 0.8928, 0.0236, 0.4872], ["Sc", 0.9912, 0.8668, 0.5716], ["O", 0.6724, 0.3964, 0.0232], ["O", 0.1856, 0.9662, 0.1878], ["O", 0.5045, 0.1509, 0.9878], ["O", 0.2409, 0.2914, 0.5728], ["Zr", 0.1819, 0.3507, 0.3716], ["O", 0.3878, 0.8483, 0.4857], ["O", 0.3919, 0.0896, 0.2138], ["Sc", 0.5473, 0.3137, 0.9031], ["O", 0.0551, 0.4981, 0.7061], ["O", 0.3664, 0.5824, 0.6136], ["O", 0.7992, 0.2845, 0.5669], ["O", 0.3647, 0.6647, 0.8482], ["O", 0.8431, 0.7392, 0.6097], ["O", 0.5853, 0.7711, 0.638], ["O", 0.529, 0.6458, 0.3723], ["Zr", 0.8016, 0.0998, 0.6327], ["O", 0.4631, 0.8607, 0.2165], ["O", 0.9295, 0.5248, 0.495], ["O", 0.9453, 0.8127, 0.0671], ["O", 0.1199, 0.7077, 0.5795], ["Sc", 0.1123, 0.3226, 0.7472], ["O", 0.6444, 0.869, 0.421], ["O", 0.5315, 0.4496, 0.7745], ["O", 0.8964, 0.9502, 0.7226], ["Zr", 0.1198, 0.0919, 0.0774], ["Sc", 0.8377, 0.9639, 0.0596], ["O", 0.2271, 0.4121, 0.1874], ["O", 0.3985, 0.5998, 0.1153], ["Zr", 0.0495, 0.3938, 0.0981], ["O", 0.2578, 0.1947, 0.0158], ["Sc", 0.0518, 0.0313, 0.795], ["O", 0.0423, 0.3225, 0.9199], ["O", 0.8118, 0.4304, 0.8063], ["Sc", 0.6662, 0.3702, 0.6581], ["O", 0.9981, 0.4302, 0.2796], ["O", 0.2423, 0.7565, 0.3162], ["Zr", 0.5279, 0.9487, 0.5652], ["O", 0.3422, 0.281, 0.3468], ["O", 0.0346, 0.265, 0.4538], ["O", 0.2604, 0.4396, 0.7901], ["O", 0.6528, 0.0927, 0.5015], ["O", 0.8864, 0.6699, 0.8395], ["O", 0.7256, 0.9094, 0.9258], ["Sc", 0.3619, 0.2679, 0.1591], ["O", 0.9472, 0.999, 0.2169], ["O", 0.5273, 0.33, 0.5432], ["O", 0.1932, 0.98, 0.9225], ["O", 0.0382, 0.6466, 0.232], ["O", 0.4283, 0.2369, 0.7794], ["Sc", 0.6303, 0.05, 0.8753], ["Sc", 0.0578, 0.637, 0.422], ["Sc", 0.3249, 0.5119, 0.949], ["Zr", 0.7233, 0.2628, 0.1772], ["O", 0.6505, 0.6708, 0.854], ["O", 0.8884, 0.2956, 0.0868], ["Sc", 0.746, 0.0146, 0.3539], ["Zr", 0.3462, 0.0973, 0.8731], ["O", 0.1553, 0.5371, 0.0162], ["Sc", 0.6944, 0.6946, 0.5002], ["O", 0.3896, 0.0067, 0.6995], ["Sc", 0.5173, 0.6338, 0.7413], ["O", 0.44, 0.9407, 0.9535], ["O", 0.1856, 0.7562, 0.0777], ["O", 0.1423, 0.7391, 0.8365], ["Sc", 0.3876, 0.3742, 0.6576], ["Zr", 0.8639, 0.2508, 0.9062], ["O", 0.7783, 0.6931, 0.3335], ["Sc", 0.5486, 0.4865, 0.1421], ["O", 0.4141, 0.074, 0.4687], ["O", 0.9674, 0.0776, 0.9648], ["O", 0.698, 0.9159, 0.181], ["O", 0.7372, 0.1322, 0.0229], ["O", 0.9172, 0.5369, 0.049], ["O", 0.2195, 0.5358, 0.3919], ["O", 0.9476, 0.1888, 0.7424], ["Zr", 0.525, 0.0076, 0.1283], ["O", 0.6799, 0.6237, 0.1243], ["O", 0.6985, 0.2124, 0.7954], ["O", 0.1035, 0.218, 0.2143], ["Sc", 0.3639, 0.6764, 0.4499], ["Zr", 0.6193, 0.7555, 0.2495], ["Sc", 0.5112, 0.216, 0.3985], ["O", 0.004, 0.8165, 0.3959], ["O", 0.7557, 0.4236, 0.282], ["O", 0.1945, 0.1561, 0.7625], ["Zr", 0.2338, 0.6107, 0.1943], ["O", 0.5391, 0.3277, 0.2287], ["O", 0.8365, 0.1968, 0.3168], ["Zr", 0.2567, 0.0906, 0.585]]}, "structure_after_r2scan": {"lattice_angstrom": [[10.89, 0.091, -0.047], [0.091, 11.094, 0.076], [-0.047, 0.076, 10.953]], "sites_fractional": [["Zr", 0.8767, 0.3571, 0.4128], ["O", 0.4309, 0.3854, 0.0251], ["O", 0.1319, 0.9684, 0.6421], ["Zr", 0.8823, 0.5642, 0.6828], ["Sc", 0.7577, 0.5548, 0.9455], ["Zr", 0.0502, 0.8348, 0.2229], ["O", 0.6262, 0.1141, 0.2509], ["Sc", 0.0261, 0.6805, 0.9728], ["Sc", 0.7514, 0.8127, 0.7694], ["O", 0.1806, 0.0497, 0.4222], ["Sc", 0.0177, 0.1075, 0.3498], ["O", 0.7002, 0.544, 0.6097], ["O", 0.6661, 0.9868, 0.7018], ["Sc", 0.8507, 0.5693, 0.2228], ["Sc", 0.3177, 0.9501, 0.3311], ["Sc", 0.2854, 0.8161, 0.9424], ["Zr", 0.205, 0.6188, 0.7177], ["O", 0.8981, 0.0238, 0.4869], ["Sc", 0.9962, 0.8676, 0.5734], ["O", 0.6709, 0.3956, 0.0214], ["O", 0.1717, 0.97, 0.1968], ["O", 0.5077, 0.1445, 0.9815], ["O", 0.2396, 0.2964, 0.5746], ["Zr", 0.1821, 0.3523, 0.3748], ["O", 0.3867, 0.8523, 0.487], ["O", 0.3869, 0.0884, 0.2119], ["Sc", 0.5441, 0.3116, 0.9022], ["O", 0.0566, 0.5002, 0.703], ["O", 0.3667, 0.584, 0.6153], ["O", 0.7979, 0.2848, 0.564], ["O", 0.3659, 0.6635, 0.8496], ["O", 0.8456, 0.739, 0.6093], ["O", 0.5881, 0.7745, 0.6391], ["O", 0.5294, 0.6514, 0.3784], ["Zr", 0.8046, 0.1005, 0.627], ["O", 0.4578, 0.8608, 0.2183], ["O", 0.9249, 0.5229, 0.4927], ["O", 0.9448, 0.815, 0.0664], ["O", 0.1248, 0.7086, 0.5789], ["Sc", 0.1172, 0.3259, 0.7486], ["O", 0.6452, 0.8707, 0.4184], ["O", 0.5324, 0.4491, 0.7753], ["O", 0.9005, 0.9477, 0.7216], ["Zr", 0.1263, 0.094, 0.0722], ["Sc", 0.8367, 0.9643, 0.0593], ["O", 0.226, 0.4108, 0.1892], ["O", 0.399, 0.5949, 0.1219], ["Zr", 0.0489, 0.3933, 0.0967], ["O", 0.2627, 0.1947, 0.0129], ["Sc", 0.0518, 0.0312, 0.7947], ["O", 0.0448, 0.3228, 0.9196], ["O", 0.8143, 0.43, 0.8066], ["Sc", 0.669, 0.3724, 0.6595], ["O", 0.9973, 0.429, 0.2786], ["O", 0.2407, 0.7559, 0.3175], ["Zr", 0.5329, 0.9501, 0.5614], ["O", 0.3418, 0.2776, 0.3493], ["O", 0.0351, 0.2619, 0.4504], ["O", 0.2612, 0.4416, 0.7931], ["O", 0.6562, 0.093, 0.4954], ["O", 0.8864, 0.6679, 0.84], ["O", 0.729, 0.9121, 0.9217], ["Sc", 0.3599, 0.2686, 0.1623], ["O", 0.9262, 0.9907, 0.2299], ["O", 0.5285, 0.3282, 0.5457], ["O", 0.1946, 0.98, 0.9232], ["O", 0.0357, 0.6467, 0.2348], ["O", 0.4229, 0.2409, 0.7802], ["Sc", 0.6358, 0.0543, 0.8701], ["Sc", 0.0552, 0.6361, 0.4258], ["Sc", 0.326, 0.5126, 0.9526], ["Zr", 0.7247, 0.2584, 0.1746], ["O", 0.6514, 0.6724, 0.8541], ["O", 0.8882, 0.298, 0.0844], ["Sc", 0.7517, 0.009, 0.347], ["Zr", 0.3477, 0.0949, 0.8705], ["O", 0.1553, 0.539, 0.0182], ["Sc", 0.6942, 0.6969, 0.4991], ["O", 0.3946, 0.0102, 0.7009], ["Sc", 0.5206, 0.6331, 0.739], ["O", 0.4351, 0.9369, 0.9583], ["O", 0.1852, 0.7569, 0.0808], ["O", 0.141, 0.7407, 0.8375], ["Sc", 0.3886, 0.378, 0.6565], ["Zr", 0.8644, 0.252, 0.9044], ["O", 0.7764, 0.6927, 0.3315], ["Sc", 0.5523, 0.481, 0.1452], ["O", 0.4162, 0.075, 0.4682], ["O", 0.9702, 0.0791, 0.9673], ["O", 0.6918, 0.9097, 0.1735], ["O", 0.7414, 0.1345, 0.0187], ["O", 0.9164, 0.5386, 0.0505], ["O", 0.2185, 0.5353, 0.3928], ["O", 0.9453, 0.1862, 0.7422], ["Zr", 0.5204, 0.0044, 0.1261], ["O", 0.677, 0.621, 0.1241], ["O", 0.6967, 0.217, 0.7933], ["O", 0.1023, 0.2165, 0.2083], ["Sc", 0.3609, 0.6827, 0.4523], ["Zr", 0.6149, 0.7535, 0.2466], ["Sc", 0.5164, 0.2144, 0.401], ["O", 0.0023, 0.8136, 0.3987], ["O", 0.7521, 0.4222, 0.2776], ["O", 0.1931, 0.1559, 0.7618], ["Zr", 0.2319, 0.6094, 0.1977], ["O", 0.5393, 0.3219, 0.2307], ["O", 0.8369, 0.1981, 0.3159], ["Zr", 0.2583, 0.0929, 0.5858]]}, "run_times": ["r²SCAN and HSE06 on the channel's crystal in our DFT code (4 atoms): 11 s on 16 vCPUs (Intel Xeon).", "melt, quench and vibrations of the glass with PET-MAD, 6 runs (108 atoms): 1,836 to 2,384 s each on 4 vCPUs (AMD EPYC).", "r²SCAN relaxation of the glass in our DFT code, 6 runs (108 atoms): 117 to 609 s each on 16 vCPUs (AMD EPYC, Intel Xeon).", "levels of the glass in our DFT code, once with HSE06 and twice with dielectric-dependent PBE0, 6 runs (108 atoms): 247 to 283 s each on 16 vCPUs (AMD EPYC).", "melt and quench of the insulator on the channel with PET-MAD, 10 runs (285 atoms): 759 to 3,774 s each on 16 vCPUs (AMD EPYC, Intel Xeon).", "r²SCAN relaxation of the stack in our DFT code, 10 runs (375 atoms): 328 to 643 s each on 16 vCPUs (AMD EPYC, Intel Xeon)."]}